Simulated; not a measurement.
{"formula": "CaB2O4", "space_group": "Pbcn", "property": "lattice thermal conductivity", "of": {"temperature_K": 600}, "method": {"name": "the phonons' Boltzmann equation with three-phonon, four-phonon and isotope scattering, and wave-like tunnelling between branches, on forces from r²SCAN", "program": "The DFT code, phono3py 4.13 and FourPhonon 1.3, with our own scripts for the force constants", "known_error": "In our tests near 300 K, some in PBEsol, crystals that were too anharmonic for this method or had imaginary modes came out at 0.3 to 4 times the measured value."}, "notes": ["An element's sites are numbered in the order in which the structure lists them.", "Wavevectors q are in the reciprocal axes of the conventional cell.", "The remaining notes are on the crystal's structure and ground state.", "A real form can lie above another if it is made at high pressure or temperature. DFT can also misrank two forms, as r²SCAN puts rutile above anatase, and hcp Co above bcc.", "The gap in r²SCAN is typically 20 to 30% too narrow, by our tests."], "caution": "Some of these results are doubtful; see the notes after them.", "values": {"conductivity_W_per_m_K": null}, "structure": {"cell": {"a": 11.601, "b": 4.284, "c": 6.19}, "sites": [["Ca", "4c", 0, 0.2258, 0.25], ["B", "8d", 0.1924, 0.3287, 0.6263], ["O", "8d", 0.0864, 0.2278, 0.5906], ["O", "8d", 0.2079, 0.3482, 0.1493]], "relaxed_in": "r²SCAN", "starting_structure": "a measured one from the Crystallography Open Database"}, "ground_state": {"method": "r²SCAN", "program": "dft", "energy_above_hull_meV_per_atom": 22, "magnetic_order": "none"}, "notes_on_the_results": {"notes": ["The conductivity isn't settled, since the calculation gives its phonons a mean width of 8.0% of their frequencies, which is too wide for the method, whose limit is 8%. That width may be the method's error, since the crystal has stiff bonds, with phonons up to 1601 cm⁻¹, and where such bonds swing, as in a molecular ion, this method can overstate four-phonon scattering. Without four-phonon scattering, whose calculated rates are unsure once they are so high, the mean width would be 3.7%. The fitted force constants give no imaginary phonon.", "The solution itself came to 3.07 W/(m K), as a mean over directions. That and the figures below may be far off, and count as no values. In our tests, crystals that were too anharmonic mostly came out at 0.4 to 0.9 times their measured conductivities, but CuI at 4 times. The force constants were fitted to the forces in 50 randomly displaced supercells, with Born charges found by perturbation theory with r²SCAN.", "By direction, the solution came to 1.60 W/(m K) along a, 6.39 along b and 1.23 along c.", "The heat capacity is 3.07 MJ/(m³ K). In displacements as large as classical thermal motion's, the cubic forces are 18% of the harmonic ones. The strongest bonds set that figure, which says little of a loosely held atom. Over all the modes, most of which carry little heat, the phonons' widths are on average 8.0% of their frequencies, and would be 3.7% without four-phonon scattering. Four-phonon collisions make 27% of the scattering of those that carry the heat.", "Half of the heat is carried by phonons below 568 cm⁻¹, and nine tenths below 977, in a spectrum that reaches 1601. Half is carried by free paths of over 1.9 nm, in modes that hold 6.4% of the heat capacity. Half is carried by phonons that are faster than 4.8 km/s, and half by those that live longer than 0.39 ps. These medians follow whichever modes still carry the heat, so more scattering can raise them. Those figures are of the mean over directions. In the worst one, half of the heat is carried by modes that hold 0.41% of the heat capacity, and the carriers' velocities have a median component that way of 2.4 km/s, and their lifetimes a median of 1.4 ps. In the best, those are 5.7%, 5.2 km/s and 0.34 ps.", "By frequency, in steps of 200 cm⁻¹ from zero, the shares of the heat are 31, 9, 21, 18, 14 and 4%, with 4% above 1200. By branch, counted from the lowest at each wavevector, the first 6 carry 8, 6, 5, 5, 1 and 0%, and the other 78 together 76%.", "These are the 8 modes with the largest shares of the heat on this mesh of 189 wavevectors, each with its number of equivalent wavevectors, its frequency, speed and lifetime, and their joint share: branch 3 at q = (0, 0, 1/7), ×2, 42 cm⁻¹, 5.1 km/s, 8.3 ps, 2.0%; branch 4 at q = (0, 1/9, 0), ×2, 84 cm⁻¹, 8.7 km/s, 2.0 ps, 1.6%; branch 1 at q = (0, 1/9, 1/7), ×4, 45 cm⁻¹, 4.3 km/s, 4.0 ps, 1.3%; branch 4 at q = (0, 1/9, 1/7), ×4, 85 cm⁻¹, 7.9 km/s, 0.96 ps, 1.1%; branch 2 at q = (0, 0, 1/7), ×2, 25 cm⁻¹, 3.2 km/s, 12 ps, 1.1%; branch 1 at q = (1/3, 1/9, 1/7), ×8, 47 cm⁻¹, 3.0 km/s, 3.0 ps, 0.9%; branch 2 at q = (0, 1/9, 1/7), ×4, 50 cm⁻¹, 4.4 km/s, 2.5 ps, 0.9%; branch 1 at q = (1/3, 0, 0), ×2, 32 cm⁻¹, 3.2 km/s, 6.4 ps, 0.9%. The modes nearest Γ also stand for the longer waves that the mesh misses, so their shares, and those of the lowest frequencies, depend on the mesh. The four-phonon rates are sampled at random, so the lifetime and share of a mode that is scattered mostly that way can be far off.", "It would be 43% higher without four-phonon scattering, 5% higher with one isotope of each element, and 2% lower by relaxation times, which treat every collision as resisting the flow. Tunnelling between modes gives 21% of it, or 0.66 W/(m K), which is left out of the shares of the heat above. Our own correction for the longest sound waves, which phono3py's mesh samples poorly, gives 5% of the conductivity. In grains of 100 nm, whose walls scatter every phonon, it is 2.97 W/(m K), or 97% as much. Of the heat in those grains, tunnelling aside, half is carried below 569 cm⁻¹ and nine tenths below 979, and the lowest three branches carry 17%. With the bulk crystal's tunnelling, the conductivity within such a grain is 1.54 W/(m K) along a, 6.24 along b and 1.13 along c. Tunnelling isn't calculated again for the mean values without four-phonon scattering, with one isotope of each element and in grains, but is held at 0.66 W/(m K).", "By the fitted force constants, the lowest optical mode at Γ is 75 cm⁻¹, moving the atoms mostly along c, with 51% of its kinetic energy on Ca and 46% on O (39% on O1); and the lowest mode of the waves that double the cell, at q = (1/2, 0, 0), is 46 cm⁻¹, moving the atoms mostly along c, with 51% of its kinetic energy on O (28% on O1 and 23% on O2), 35% on Ca and 14% on B.", "At 600 K its phonons are strongly damped. Heat then also shifts their frequencies, which is left out, and can change the value by a third or more. The widths and the four-phonon share may be too high, and the conductivity too low, since the crystal has stiff bonds, with phonons up to 1601 cm⁻¹, and where such bonds swing, as in a molecular ion, this method can overstate four-phonon scattering.", "A separate calculation of its harmonic spectrum, by frozen waves, found no imaginary mode at its own wavevectors.", "The remaining notes are on the crystal's structure and ground state.", "The crystal lies 22 meV per atom above another structure of this formula, a measured one (COD 9009534) in space group Pccn."]}, "run_times": {"this_property": ["Drawing of randomly displaced supercells: 2 s on 4 vCPUs (Intel Xeon).", "r²SCAN single point, 50 runs: from 8 s (84 atoms, 4 k-points) to 22 s (140 atoms, 6 k-points) on 16 vCPUs, summing to 11 min.", "r²SCAN single point, 4 runs (84 atoms, 3 k-points): 19 to 23 s each on 4 vCPUs (AMD EPYC), summing to 84 s.", "r²SCAN DFPT permittivity and Born charges with their ground state (28 atoms, 36 k-points, further k-points of its own for the field's response): 12 s on 16 vCPUs (AMD EPYC).", "phono3py and FourPhonon, phonon Boltzmann transport with three-phonon scattering and randomly sampled four-phonon processes, after a fit of force constants to given forces (28 atoms, 189 three-phonon q-points): 6.4 min on 16 vCPUs (AMD EPYC).", "Together these used 4.8 vCPU-hours."]}}